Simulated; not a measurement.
{"formula": "CdMn2Cl6", "space_group": "C2/m", "property": "one free layer's structure and bands, and the energy to peel it off the crystal", "method": {"name": "r²SCAN+U+rVV10 (U = 1.7 eV on Mn), with HSE06 for the gap that is marked so", "program": "dft", "known_error": "Layers with moments or a Hubbard U are all but untested against measurement, and in our tests of r²SCAN+rVV10 on others its exfoliation energies lay within the wide scatter of measurements for three crystals and 35% under the one measurement for a fourth, the gaps of 11 monolayers were on average a fifth narrower than tunnelling spectra give on a substrate (which itself narrows them), and the ionisation energies of three dichalcogenides were within 0.15 eV of the usual values on a substrate, so that with the narrow gaps their affinities came out 0.4 to 0.6 eV too large, while wide-gap BN's ionisation energy was 1.5 eV too small. Those tests were all without HSE06."}, "notes": ["The gap is called direct or indirect in the zone of the layer's magnetic cell.", "X lies along the layer's a, and Y along its b.", "The layer's gap and levels depend on the Hubbard U, and on the program: in our tests on three such layers, two programs' gaps differed by 0.03 to 0.5 eV.", "The layer's values leave out spin–orbit coupling.", "The free layer keeps the order of spins that it has within the crystal, and no other was tried.", "The shortest contact between the crystal's layers is Cl–Cl.", "The layer was relaxed with about 14 Å of vacuum between its images, keeping its symmetry, and wasn't tested for distortions or unstable vibrations. Its cell is converged to about 0.3% by its stress, with any steps made between relaxations in fixed cells.", "The space group and the ground state are the bulk crystal's, as are the sizes of the errors in the later notes, though their warnings about the method hold for the layer too.", "The remaining notes are on the crystal's structure and ground state.", "In our tests on five chlorides and bromides, the gap in r²SCAN with a U was up to 1.5 eV too narrow.", "r²SCAN+U+rVV10 can choose the wrong magnetic order, or give one to a crystal that really has none."], "caution": "Some of these results are doubtful; see the notes after them.", "values": {"exfoliation_energy_meV_per_Å2": 12.2, "exfoliation_energy_meV_per_atom": 49, "layer_band_gap_eV": 4.17, "layer_gap_is_direct": true, "layer_valence_top_at": "Y", "layer_conduction_bottom_at": "Y", "layer_band_gap_hse06_eV": 4.94, "layer_ionisation_energy_eV": 7.41, "layer_electron_affinity_eV": 3.25, "layer_magnetic_order": "antiferromagnetic", "layer_thickness_between_outermost_nuclei_Å": 2.87, "layer_strain_when_freed_percent": -0.2, "layer_spacing_in_the_crystal_Å": 5.82, "shortest_contact_between_layers_Å": 3.59}, "structure": {"free_layer": {"layer_group_in_its_standard_setting": "c2/m11", "cell": {"a": 3.73, "b": 19.428, "gamma": 90.0}, "columns": ["element", "x", "y", "height_Å", "moment_within_its_sphere_μB"], "atoms": [["Cd", 0.0, 0.0, 0.0, 0.0], ["Cd", 0.5, 0.5, 0.0, 0.0], ["Mn", 0.0, 0.3322, -0.009, 4.5], ["Mn", 0.5, 0.8322, -0.009, -4.5], ["Mn", 0.0, 0.6678, 0.009, -4.5], ["Mn", 0.5, 0.1678, 0.009, 4.5], ["Cl", 0.0, 0.5596, -1.437, -0.02], ["Cl", 0.5, 0.0596, -1.437, 0.02], ["Cl", 0.0, 0.8853, -1.418, -0.05], ["Cl", 0.5, 0.3853, -1.418, 0.05], ["Cl", 0.0, 0.2221, -1.383, 0.08], ["Cl", 0.5, 0.7221, -1.383, -0.08], ["Cl", 0.0, 0.7779, 1.383, -0.08], ["Cl", 0.5, 0.2779, 1.383, 0.08], ["Cl", 0.0, 0.1147, 1.418, 0.05], ["Cl", 0.5, 0.6147, 1.418, -0.05], ["Cl", 0.0, 0.4404, 1.437, 0.02], ["Cl", 0.5, 0.9404, 1.437, -0.02]], "relaxed_in": "r²SCAN+U+rVV10 (U = 1.7 eV on Mn)"}, "bulk_crystal": {"cell": {"a": 15.867, "b": 3.736, "c": 7.261, "beta": 100.49}, "sites": [["Cd", "2a", 0, 0, 0], ["Mn", "4i", 0.332, 0, 0.6649], ["Cl", "4i", 0.1686, 0, 0.0958], ["Cl", "4i", 0.1694, 0, 0.5761], ["Cl", "4i", 0.4954, 0, 0.7452]], "relaxed_in": "r²SCAN+U+rVV10 (U = 1.7 eV on Mn)", "starting_structure": "a calculated one from the Alexandria database"}}, "ground_state": {"method": "r²SCAN+U+rVV10", "program": "dft", "energy_above_hull_meV_per_atom": 3, "magnetic_order": "antiferromagnetic", "kind_of_order_is_decided_in_this_method": false}, "notes_on_the_results": {"notes": ["Where the edges lie is less sure than the gap, since other valleys may come close.", "In HSE06, by the DFT code, at the same positions and without spin–orbit coupling, the layer's gap is 4.94 eV. The crystal's gap in HSE06 is 4.69 eV.", "The cell given is the layer's magnetic one, with 2 times the area of its chemical cell.", "The remaining notes are on the crystal's structure and ground state.", "The magnetic order is undecided, since the lowest states are too close to rank with confidence.", "The gap depends on the order: in r²SCAN+U+rVV10 and on the same k-points, another state, with a net moment of 10.0 μB per formula unit, has a gap that is 0.06 eV narrower."]}, "run_times": {"this_property": ["r²SCAN+U+rVV10 single point, 9 runs (18 atoms, spin-polarised): from 12 s (60 k-points) to 28 s (12 k-points, cell with vacuum) on 16 vCPUs (Intel Xeon), summing to 2.5 min.", "r²SCAN+U+rVV10 relaxation in a fixed cell, 4 runs (18 atoms, 12 k-points, spin-polarised, cell with vacuum): from 10 s (3 steps) to 24 s (4 steps) on 16 vCPUs, summing to 72 s.", "r²SCAN+U+rVV10 single point with band energies, 2 runs (18 atoms, 12 k-points, spin-polarised, cell with vacuum): 19 s (bands at 22 k-points) and 29 s (bands at 50 k-points) on 16 vCPUs (AMD EPYC).", "HSE06 single point with band energies (18 atoms, 5 k-points, bands at 6 k-points, spin-polarised, cell with vacuum): 30 s on 32 vCPUs (AMD EPYC).", "HSE06 single point with band energies (18 atoms, 15 k-points, bands at 5 k-points, spin-polarised): 51 s on 16 vCPUs (Intel Xeon).", "Together these used 1.7 vCPU-hours."]}}